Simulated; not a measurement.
{"formula": "SrPt3Cu2", "space_group": "P6/mmm", "property": "optical response and colour of a metal", "method": {"name": "r²SCAN", "program": "dft", "known_error": "In our tests on 21 metals, its reflectance near 633 nm missed the measured one by 4 percentage points in the median, but by 19 to 28 in copper, TiN and AuAl₂, and in an earlier test by 38 in VN."}, "notes": ["The spectrum is that of independent particles, without local fields or spin–orbit coupling. The free electrons' damping isn't calculated, but taken as 0.1 eV. The transitions between bands are smeared by 0.1 eV, and their lifetimes, which would smooth peaks and dips, are left out.", "A reflectance is a flat surface's at normal incidence, and the colour is that of its mirror reflection in daylight. They and ε are means over polarisations. The film is free-standing and has that mean ε, and the sunlight is AM1.5G. The sphere is far smaller than the wavelength, and a value for a range is a mean over photon energy.", "r²SCAN puts the filled d bands of Cu too high, so any transitions from them begin too low, in a true metal by some tenths of an eV.", "The lowest plasmon is taken as the first energy at which ε₁ rises through zero with an ε₂ under 2, or under 5 if that zero is sharp."], "values": {"unscreened_plasma_energy_of_free_electrons_eV": 3.95, "least_unscreened_plasma_energy_over_polarisations_eV": 3.9, "polarisation_of_plasmon_and_onset": "none, as they are those of the mean ε", "lowest_plasmon_eV": null, "interband_onset_eV": null, "reflectance_percent": {"450 nm": 56, "550 nm": 62, "633 nm": 62, "650 nm": 63}, "permittivity_at_633_nm": {"ε1": -6.4, "ε2": 26}, "interband_ε2": {"0.5 eV": 26, "0.75 eV": 21, "1 eV": 23, "1.25 eV": 44, "1.5 eV": 37, "2 eV": 25, "3 eV": 12, "5 eV": 4.7}, "plasmonic_quality_−ε1/ε2_at_633_nm": 0.25, "colour_CIELAB": {"L*": 83, "a*": -1, "b*": 4, "C*": 5}, "sunlight_absorbed_by_an_opaque_piece_percent": 40, "daylight_through_a_10_nm_film_percent": 20, "width_of_hyperbolic_range_eV": 0.0, "absorption_of_a_small_sphere_in_water_um2_per_um3": {"400 to 700 nm": 16, "700 to 1350 nm": 3.5}, "mean_interband_ε2_from_800_to_2500_nm": 30}, "structure": {"cell": {"a": 5.424, "c": 4.098}, "sites": [["Sr", "1a", 0, 0, 0], ["Pt", "3g", 0.5, 0, 0.5], ["Cu", "2c", "1/3", "2/3", 0]], "relaxed_in": "r²SCAN", "starting_structure": "a calculated one from the Open Quantum Materials Database"}, "ground_state": {"method": "r²SCAN", "program": "dft", "energy_above_hull_meV_per_atom": 0, "magnetic_order": "none"}, "notes_on_the_results": {"notes": ["The free electrons' plasma energy is 3.95 eV (3.9 across c and 4.1 along c). The mean ε₁ first rises through zero at 0.71 eV, but with an ε₂ of 25 that is too damped to count as a plasmon. The mean ε has no plasmon up to 24 eV.", "Up to 8 eV, the mean ε₂ of the transitions between bands has a local peak of 43 at 1.3 eV. It is already over 1 at 0.3 eV, the lowest energy that is looked at, so no onset is given.", "At 633 nm, depending on the polarisation, it reflects 60% across c and 66% along c, a contrast of 6 points.", "The absorption of a small sphere of it in water has no strong, clear peak between 0.5 and 5 eV, but rises to 88 μm² per μm³ by 5 eV. The sphere's plasmon needs ε₁ near −3.5 and a small ε₂.", "From 6.31 eV to 7.22 eV, ε₁ is negative for one polarisation and positive for another, and that is the widest of several such stretches. But to count as hyperbolic it has to be larger in size than ε₂ in both, and no such range is 0.05 eV wide. Within that stretch it comes nearest at 6.68 eV, where ε is 0.68 + 3.2i across c and −0.54 + 3.3i along c."]}, "run_times": {"this_property": ["r²SCAN single point with independent-particle optics (6 atoms, 704 k-points, 52 empty bands, k·p interpolation between the k-points): 19 min on 4 vCPUs (AMD EPYC)."]}}